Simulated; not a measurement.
{"formula": "Y2Al3Si2", "space_group": "C2/m", "property": "orbital make-up of the electronic states", "method": {"name": "r²SCAN, with Löwdin's projections of the states", "program": "our DFT code", "known_error": "In our tests on 61 crystals, our DFT code and VASP agreed within 0.05 eV on a centre and 1 point on a share nine times in ten, but another choice of orbitals often changes a share by 10 to 60% of itself, and typically moves a centre by 0.1 eV, or by 0.3 for an early metal's d and 0.7 for a metal's p."}, "notes": ["Our DFT code projects the states on free atoms' orbitals, made orthogonal by Löwdin's method, and our own script averages over energy, so counts and shares are approximate.", "A shell's centre is the mean energy of the middle 80% of its filled states, over all its element's atoms, and its marks are the means around their 10% and 90% points. Its count includes its share of the bonds, so a formally empty shell has one too.", "Energies are from the Fermi level, and states are counted down to −17 eV. A shell may have gaps between its marks, so its centre is a mean and needn't be a level. Weight in a distant band can pull a mark far out, and the centre too.", "Densities of states are of both spins, and are converged to about 5%, except beside narrow peaks and in dips. Those at the Fermi level are averaged over about 0.1 eV, so beside a steep edge they take in its tail.", "The rest of the states lies in shells that aren't named, such as most elements' outer s, or in no orbital, as between the atoms. Most metals' empty p shells aren't projected on, so their neighbours' counts and shares take in part of that weight.", "The d shell of Y is wide enough to take in part of the neighbours' states, so its weight in the filled states and at the Fermi level can be too high."], "values": {"filled_shells": {"Y 4d": {"electrons_per_atom": 2.4, "centre_eV": -2.43, "lower_mark_eV": -7.0, "upper_mark_eV": -0.5}, "Al 3p": {"electrons_per_atom": 2.0, "centre_eV": -3.65, "lower_mark_eV": -8.5, "upper_mark_eV": -1.0}, "Si 3p": {"electrons_per_atom": 2.9, "centre_eV": -3.55, "lower_mark_eV": -7.1, "upper_mark_eV": -1.2}}, "states_at_the_fermi_level_per_eV_per_atom": 0.27, "mean_states_per_eV_per_atom_in_ranges_from_the_fermi_level": {"−1.5 to 0 eV": 0.42, "−0.3 to 0 eV": 0.32, "0 to 0.3 eV": 0.24, "0 to 1.5 eV": 0.36}, "shares_at_the_fermi_level_percent": {"Y 4d": 46, "Al 3p": 25, "Si 3p": 15, "the rest": 14}, "states_at_the_fermi_level_per_eV_per_atom_of_its_element": {"Y 4d": 0.44, "Al 3p": 0.16, "Si 3p": 0.15}}, "structure": {"cell": {"a": 10.168, "b": 4.041, "c": 6.61, "beta": 101.09}, "sites": [["Y", "4i", 0.3797, 0, 0.6778], ["Al", "2a", 0, 0, 0], ["Al", "4i", 0.3066, 0, 0.1316], ["Si", "4i", 0.092, 0, 0.6414]], "relaxed_in": "r²SCAN", "starting_structure": "a measured one from the Crystallography Open Database"}, "ground_state": {"method": "r²SCAN", "program": "our DFT code", "energy_above_hull_meV_per_atom": 0, "magnetic_order": "none"}, "notes_on_the_results": {"notes": ["Within 1.5 eV of the Fermi level the density of states, per eV and atom and averaged over about 0.1 eV, is highest (0.60) at the upper end of that range. Within 1.5 eV of the Fermi level it is lowest (0.22) at +0.60 eV."]}, "run_times": {"this_property": ["Our DFT code, r²SCAN single point with density of states (7 atoms, 600 k-points, 3,240-point k-mesh for the density of states): 46 s on 16 vCPUs (Intel Xeon)."]}}